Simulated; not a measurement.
{"formula": "SrLaAsSe", "space_group": "R3m", "property": "point defect", "of": {"defect": "interstitial H"}, "method": {"name": "HSE06 supercell at one k-point, with the atoms held where r²SCAN+rVV10 left them after a search in PBEsol, and corrected for its size", "program": "VASP 6.6.1, with our DFT code for the band gap and the permittivities, and pydefect 0.10.1 for the correction", "known_error": "Hydrogen's levels were 0.09 eV from measured ones on average in eight semiconductors."}, "notes": ["Charges from +1 to −1 were calculated, in a supercell of 48 atoms whose images lie 11.7 Å apart. There, at one mean-value k-point, away from Γ, VASP relaxed twelve defect structures with PBEsol, and then, with r²SCAN+rVV10, the best at each charge that the defect held. A relaxation stops, often at its first step in the second functional, once it is predicted to gain under 4 meV more in the first or 8 meV in the second, and that gain is counted. One that runs out of steps may have up to 50 meV left. The size correction (after Kumagai and Oba) uses a static permittivity of 14.8 to 19.6 by axis.", "Only its likeliest places were calculated, so a lower one may have been missed. Only the nearest neighbours are listed, so longer bonds may be left out.", "The remaining notes are on the crystal's structure and ground state.", "The gap in r²SCAN+rVV10 is typically 20 to 30% too narrow, by our tests."], "caution": "Some of these results are doubtful; see the notes after them.", "values": {"host_band_gap_eV": 1.36, "stable_charges": [1, -1], "transition_levels": [{"charges": "+1/-1", "above_valence_band_eV": 1.21, "below_conduction_band_eV": 0.15}]}, "structure": {"cell": {"a": 4.402, "c": 21.583}, "sites": [["Sr", "3a", 0, 0, 0], ["La", "3a", 0, 0, 0.4933], ["As", "3a", 0, 0, 0.753], ["Se", "3a", 0, 0, 0.2456]], "relaxed_in": "r²SCAN+rVV10", "starting_structure": "a calculated one from the Alexandria database"}, "ground_state": {"method": "r²SCAN+rVV10", "program": "our DFT code", "energy_above_hull_meV_per_atom": 65, "magnetic_order": "none"}, "notes_on_the_results": {"notes": ["VASP then ran HSE06 on three of the defect's structures and on the perfect cell, with the atoms held. Those are the states that were stable in r²SCAN or might become so, and the hybrid hasn't tested any other charge. The valence-band top is the perfect cell's highest level, moved by r²SCAN's step from its k-point to the true top, and the gap of 1.4 eV is HSE06's by our DFT code.", "As the Fermi level rises through the gap, the defect's charge goes from +1 to −1. (+1/−1) lies 1.21 eV above the valence-band top and 0.15 eV below the conduction-band bottom. It takes more than one electron at once (negative U), and there the charge 0 lies 0.14 eV higher by a hydrogen-like estimate.", "Counting from the valence-band top, the study from r²SCAN+rVV10's energies, in the same gap, has (+1/−1) at 1.12 eV.", "At a charge of +1, it has 1 As at 1.57 Å. At a charge of −1, it has 3 La at 2.48 Å, 1 As at 2.72 Å, 1 Sr at 2.76 Å and 3 Se at 2.90 Å.", "Much of the conduction-band bottom lies on La, whose 4f levels r²SCAN+rVV10 misplaces, so the defect's levels are less sure than usual."]}, "run_times": {"this_property": ["Our DFT code, r²SCAN single point, 2 runs (4 atoms): 5 s (108 k-points) and 9 s (338 k-points) on 4 vCPUs (AMD EPYC).", "Our DFT code, r²SCAN single point with band energies, 3 runs (4 atoms): from 5 s (108 k-points, bands at 8 k-points) to 11 s (108 k-points, bands at 69 k-points) on 4 vCPUs (AMD EPYC), summing to 24 s.", "Our DFT code, HSE06 single point (4 atoms, 108 k-points): 16 s on 16 vCPUs (AMD EPYC).", "Our DFT code, r²SCAN DFPT Γ-point phonons, permittivity and Born charges with their ground state (4 atoms, 196 k-points, further k-points of its own for the field's response): 23 s on 16 vCPUs (AMD EPYC).", "pydefect, finite-size charge corrections, 14 runs: 2 to 3 s each on 4 vCPUs, summing to 37 s.", "Its runs, timed or not, include those on the perfect crystal, and the semilocal search for the defect's structures."]}}